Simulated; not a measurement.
{"formula": "HfMnFe4", "space_group": "F-43m", "property": "optical response and colour of a metal", "method": {"name": "r²SCAN", "program": "dft", "known_error": "In our tests on 21 metals, its reflectance near 633 nm missed the measured one by 4 percentage points in the median, but by 19 to 28 in copper, TiN and AuAl₂, and in an earlier test by 38 in VN."}, "notes": ["The spectrum is that of independent particles, without local fields or spin–orbit coupling. The free electrons' damping isn't calculated, but taken as 0.1 eV. The transitions between bands are smeared by 0.1 eV, and their lifetimes, which would smooth peaks and dips, are left out.", "A reflectance is a flat surface's at normal incidence, and the colour is that of its mirror reflection in daylight. They and ε are means over polarisations. The film is free-standing and has that mean ε, and the sunlight is AM1.5G. The sphere is far smaller than the wavelength, and a value for a range is a mean over photon energy.", "These are the figures of the magnetic order that is given, and can change much with that order. The plasma energy and colour can be far off if the moments are false.", "The lowest plasmon is taken as the first energy at which ε₁ rises through zero with an ε₂ under 2, or under 5 if that zero is sharp. The strongest peak of energy loss can lie far higher. Over 8 eV ε₁ often grazes zero, so the plasmon can be many eV wide, and another zero could have counted. Its energy hasn't been tested against measurement.", "The remaining notes are on the crystal's structure and ground state.", "r²SCAN puts the magnetic metals Cr, Fe and Co too low in energy beside many of their compounds, so one that has been made can seem unstable, most of all where that element is among its competing phases.", "r²SCAN can give a metal moments that are too large, or that the real one lacks, and can choose the wrong order."], "structure": {"cell": {"a": 6.848}, "sites": [["Hf", "4a", 0, 0, 0], ["Mn", "4c", 0.25, 0.25, 0.25], ["Fe", "16e", 0.6243, 0.6243, 0.6243]], "relaxed_in": "r²SCAN", "starting_structure": "a calculated one from the Alexandria database"}, "values": {"unscreened_plasma_energy_of_free_electrons_eV": 3.39, "lowest_plasmon_eV": 9.51, "interband_onset_eV": null, "reflectance_percent": {"450 nm": 53, "550 nm": 59, "633 nm": 61, "650 nm": 61}, "permittivity_at_633_nm": {"ε1": -2.3, "ε2": 30}, "interband_ε2": {"0.5 eV": 80, "0.75 eV": 59, "1 eV": 50, "1.25 eV": 37, "1.5 eV": 30, "2 eV": 29, "3 eV": 15, "5 eV": 9.6}, "plasmonic_quality_−ε1/ε2_at_633_nm": 0.08, "colour_CIELAB": {"L*": 82, "a*": 0, "b*": 5, "C*": 5}, "sunlight_absorbed_by_an_opaque_piece_percent": 39, "daylight_through_a_10_nm_film_percent": 18, "absorption_of_a_small_sphere_in_water_um2_per_um3": {"400 to 700 nm": 14, "700 to 1350 nm": 4.2}, "mean_interband_ε2_from_800_to_2500_nm": 49}, "ground_state": {"method": "r²SCAN", "program": "dft", "energy_above_hull_meV_per_atom": 9, "magnetic_order": "ferrimagnetic"}, "notes_on_the_results": {"notes": ["The mean ε₁ first rises through zero at 0.35 eV, but with an ε₂ of 79 that is too damped to count as a plasmon. The lowest zero that is sharp, or has little loss, is the plasmon at 9.51 eV.", "Up to 8 eV, the mean ε₂ of the transitions between bands has a local peak of 81 at 0.5 eV. It is already over 1 at 0.3 eV, the lowest energy that is looked at, so no onset is given. A clear window, in which it stays under 1 just above the plasmon, is looked for only where the plasmon lies under 5 eV.", "The absorption of a small sphere of it in water has no strong, clear peak between 0.5 and 5 eV, but rises to 55 μm² per μm³ by 5 eV. The sphere's plasmon needs ε₁ near −3.5 and a small ε₂."]}, "run_times": {"this_property": ["r²SCAN single point with independent-particle optics (6 atoms, 10×10×10 k-mesh, 115 bands, k·p interpolation between the k-points, spin-polarised): 1.8 min on 4 vCPUs (AMD EPYC)."]}}